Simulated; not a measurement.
{"material": "Hf0.5Zr0.5O2 with K on 6.25% of the cation sites and compensating vacancies on 4.69% of the O sites, stress-free", "series": ["Hf0.5Zr0.5O2 with 2 X on cation sites and 3 anion vacancies, in a cell of 32 formula units, stress-free: the element X changes", "Fluorite oxides with 2 K on cation sites and 3 anion vacancies, in a cell of 32 formula units, stress-free: the host changes"], "method": "Plane-wave PAW DFT in our DFT code, with static nuclei, in a neutral periodic cell of 32 formula units, Hf15Zr15K2O61. Structures were searched with the learned potential PET-MAD, which also proposed the steps, and relaxed on r²SCAN+rVV10's forces at the k-point (¼, ¼, ¼). Values in r²SCAN, PBEsol and LDA are each relaxed again in that functional, on its own lattice, and HSE06's are single points on the r²SCAN+rVV10 structures. Energies, gaps and charges are taken on four k-points that include Γ, after a search for lower electronic states, which also tries spin in the main method, and in the others if the gap is narrow. A gap is between the last filled and the first empty level there, a defect's included. The smooth cutoff is centred at 570 eV, or 510 eV in HSE06. The cell's edges are free and its angles held. The polar phase's long axis is a, its polar and spacer layers alternate along b, and its polar axis is c. Space groups are those of the pure oxides. The starting state was tested for a plateau by relaxing its atoms further, towards 0.001 eV/Å, and then its cell if they moved, and any fall of over 0.5 meV per formula unit was kept. The reversed states and any minimum on a route weren't tested so. The cations are in one fixed quasi-random arrangement. Coordinations are Hoppe's effective ones, with their weighted bond lengths. The dopants' and vacancies' sites aren't searched again in the reversed state, so it can differ in energy. Uniform reversal is a climbing elastic band on which the rows of anions along c are held in step, as is the ions' net shift along a and b. The atoms are otherwise free. A barrier is its top over the starting state. That top wasn't tested for a second unstable direction, so a lower way may lie beside it. The polarisation is half the charge that a reversal moves along c, by Berry phases. Those phases, and the images' and the reversed state's energies, are at (¼, ¼, ¼). The steepest slope is the field along c at which the band's own path would run downhill throughout. Nothing is relaxed in a field, so it only estimates the intrinsic coercive field. Real films switch by nuclei and moving walls, at lower fields.", "known_errors": ["The checks against measurements give mean differences, for r²SCAN+rVV10 unless another method is named. Our marks were set beforehand. A value's is in brackets, and changes between compositions or stresses have to be within 50% of their size, with 80% going the right way.", "The polarisation by the tetragonal route, against spontaneous ones inferred from Y-doped HfO2 films: 12% off on 3 values (mark 20%). This met our marks.", "That polarisation, against √3 times the remanent one of (111) HfO2 films with Ce, Y or Zr: 2.1 times as large on 5 values (mark 20%); the changes are 46% off; 2 of 2 go the right way. This missed our marks. A remanent value counts only the part of a film that is polar and switches.", "The steepest slope of a uniform reversal's energy against its polarisation, on the route where it's least, against the coercive fields along c of (111) HfO2 films with Ce, Y or Zr: 7.7 times as large on 5 values (mark 50%). This missed our marks. Films switch by nuclei and moving walls.", "Barriers have no measured values. Other dopants weren't checked, nor the effects of vacancies or strain.", "VASP's r²SCAN+rVV10 differs by 4% on 22 barriers (of 74 meV per formula unit on average).", "In undoped crystals, on 24 barriers (of 106 meV per formula unit on average), the differences from the RPA are 5% for r²SCAN+rVV10, 7% for r²SCAN, 5% for PBEsol, 9% for LDA and 12% for HSE06.", "The free path is searched twice, the second time harder, and the lower sound one is kept. ", "Our DFT code warns that the Berry phases' mesh is coarse, but 2×2×4 k-points changed 15 polarisations by 0.3% at most.", "Another quasi-random arrangement of the dopants changed 48 uniform barriers by 11% on average, and 37 meV per formula unit at most."], "doubts": ["Some of these results are doubtful; see the notes after them."], "starting_state": {"r²SCAN+rVV10": {"a_b_c_A": [5.269, 5.027, 5.118], "volume_per_cation_site_A3": 33.89, "by_element": {"K": {"coordination": 6.3, "bond_A": 2.6, "bader_charge_e": 0.81}, "Hf": {"coordination": 6.6, "bond_A": 2.124, "bader_charge_e": 2.72}, "Zr": {"coordination": 6.3, "bond_A": 2.131, "bader_charge_e": 2.67}, "O": {"coordination": 3.2, "bond_A": 2.129, "bader_charge_e": -1.35}}, "mean_anion_shifts_from_fluorite_A": {"tetragonal_along_a": 0.337, "polar_along_c": 0.301, "antipolar_along_c": 0.29}}, "gap_eV": {"r²SCAN+rVV10": 3.9, "HSE06": 5.05}}, "uniform_reversal": {"by the tetragonal structure": {"motion": "The threefold oxygens go back through their fluorite sites, and the same layers end polar.", "no_band_to_a_reversed_state": "In r²SCAN+rVV10 the reversed state relaxed to a structure nearer to the tetragonal phase. It ended 0.43 Å rms from the pure tetragonal phase, with 7 atoms over 0.7 Å from its sites, and 27% of the way to the antipolar phase.", "r²SCAN+rVV10": {"tetragonal_minimum": "a distorted one, in which only 27% of the Hf and Zr that could have eight bonds keep them", "anions'_mean_travel_against_the_cations_A": 0.196, "effective_charge_of_an_anion_over_that_travel_e": -1.93, "images": {"charge_switched_uC_per_cm2": [0.0, 4.3, 10.1, 16.9, 21.2, 27.9, 34.1], "energy_meV_per_formula_unit": [0.0, 10.4, 23.0, 28.6, 19.9, 1.4, -11.2], "largest_force_left_eV_per_A": 0.03}}, "top": {"r²SCAN+rVV10": {"a_b_c_A": [5.21, 5.087, 5.14], "volume_per_cation_site_A3": 34.06, "by_element": {"K": {"coordination": 6.7, "bond_A": 2.578, "bader_charge_e": 0.81}, "Hf": {"coordination": 6.2, "bond_A": 2.113, "bader_charge_e": 2.72}, "Zr": {"coordination": 6.2, "bond_A": 2.131, "bader_charge_e": 2.68}, "O": {"coordination": 3.2, "bond_A": 2.125, "bader_charge_e": -1.35}}, "mean_anion_shifts_from_fluorite_A": {"tetragonal_along_a": 0.266, "polar_along_c": 0.199, "antipolar_along_c": 0.16}}, "gap_eV": {"r²SCAN+rVV10": 4.17, "HSE06": 5.28}}}, "with the layers changing roles": {"motion": "The spacer layers turn polar as the polar ones turn into spacers. Halfway is the Pbcn structure, or the tetragonal one where the antipolar shift vanishes.", "no_band_to_a_reversed_state": "In r²SCAN+rVV10 the reversed state relaxed to a structure nearer to the cubic phase. It ended 0.42 Å rms from the pure cubic phase, with 11 atoms over 0.7 Å from its sites, and 26% of the way to the polar phase."}, "across the cation planes": {"motion": "The threefold oxygens go on through a plane of cations, by the Pbcm structure. That moves charge the opposite way to the other two routes.", "no_band_to_a_reversed_state": "In r²SCAN+rVV10 the reversed state distorted past our own limits for counting it as that phase, or changed its variant. It ended 0.37 Å rms from the pure polar phase, with 5 atoms over 0.7 Å from its sites, and 40% of the way to the tetragonal phase."}}, "notes_on_the_results": {"doubts": ["Of two searches for the stress-free polar phase, before any neutral vacancy was added, the less distorted cell was kept, which lay 10% of the way to another phase or variant. The other, at 27%, was 7 meV per formula unit lower in r²SCAN+rVV10."]}, "run_times": ["tighter r²SCAN+rVV10 relaxations of the phases in our DFT code, 11 runs (93 atoms): 57 to 226 s each on 8 vCPUs (AMD EPYC 9755, Intel Xeon 6975P-C).", "one route's r²SCAN+rVV10 relaxations and elastic bands in our DFT code, with starts and steps from PET-MAD, 3 runs (93 atoms): 298 to 995 s each on 8 vCPUs (AMD EPYC 9755).", "r²SCAN+rVV10 single points in our DFT code, with a search for lower electronic states and Bader charges (93 atoms): 1,187 s on 8 vCPUs (AMD EPYC 9755).", "the phases, bands and saddle relaxed again in r²SCAN, in our DFT code, with steps from PET-MAD (93 atoms): 192 s on 8 vCPUs (AMD EPYC 9755).", "tighter r²SCAN relaxations of the phases in our DFT code (93 atoms): 695 s on 8 vCPUs (AMD EPYC 9755).", "r²SCAN single points in our DFT code, with a search for lower electronic states (93 atoms): 885 s on 8 vCPUs (AMD EPYC 9755).", "the phases, bands and saddle relaxed again in PBEsol, in our DFT code, with steps from PET-MAD (93 atoms): 136 s on 8 vCPUs (AMD EPYC 9755).", "tighter PBEsol relaxations of the phases in our DFT code (93 atoms): 267 s on 8 vCPUs (AMD EPYC 9755).", "PBEsol single points in our DFT code, with a search for lower electronic states (93 atoms): 102 s on 8 vCPUs (AMD EPYC 9755).", "the phases, bands and saddle relaxed again in LDA, in our DFT code, with steps from PET-MAD (93 atoms): 244 s on 8 vCPUs (AMD EPYC 9755).", "tighter LDA relaxations of the phases in our DFT code (93 atoms): 194 s on 8 vCPUs (AMD EPYC 9755).", "LDA single points in our DFT code, with a search for lower electronic states (93 atoms): 88 s on 8 vCPUs (AMD EPYC 9755).", "HSE06 single points in our DFT code, with a search for lower electronic states (93 atoms): 44 s on one H100.", "r²SCAN+rVV10 single points in our DFT code, with a search for lower electronic states and Berry phases (93 atoms): 414 s on 8 vCPUs (AMD EPYC 9755).", "r²SCAN+rVV10 single points in our DFT code, with a search for lower electronic states (93 atoms): 207 s on 8 vCPUs (AMD EPYC 9755)."]}